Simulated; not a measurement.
{"material": "amorphous As₁₅Te₃₃S₂₆Se₂₆", "nominal_atomic_percent": {"As": 15.0, "S": 26.0, "Se": 26.0, "Te": 33.0}, "how_its_cells_were_made": "A learned potential (a NEP) cooled 6 melts of about 100 atoms (starting temperature 1200 K) at 0.7 K/ps, under 0.3 GPa, and another, PET-MAD, annealed them. VASP, in r²SCAN+rVV10 without spin, then relaxed each glass's atoms and volume at 0 K. The melts were cooled under a load, which was chosen to bring six trial glasses near their measured densities. So fast a quench leaves more disorder than a real glass has, and the composition may really crystallise or unmix.", "cells": 6, "density": {"method": "The volume that VASP's r²SCAN+rVV10 gave after the learned potential's quench.", "known_error": "It was about 4% under the measured density in 32 chalcogenide glasses and films.", "g_per_cm3": 4.47}, "thermal_conductivity": {"method": "Calculated by the harmonic theory of Allen and Feldman, in r²SCAN+rVV10 without spin, by our plane-wave PAW DFT code. That relaxed each cell's atoms again at its volume, to 0.003 eV/Å, and found its force constants by perturbation theory, at 300 eV and Γ. They were interpolated to 4×4×4 wavevectors, with the long-ranged forces of the Born charges. Those forces are left out in cells 2, 3, 4, 5 and 6, and the levels there are smeared by 0.05 eV. A mode's diffusivity sums its couplings to the others by the heat flux, and we gave that sum's delta function a Gaussian's standard deviation of 0.35 to 0.39 meV, which is four spacings of the lower half of the modes. The modes have Bose–Einstein statistics, and the structure is frozen at every temperature. Anharmonicity, the long free paths of sound waves, any electrons' heat and a film's interfaces are left out.", "known_error": "It usually reads low, and it failed its check on changes. For about 35 chalcogenide glasses and films at room temperature, it gave a median of about 0.75 of the measured value, and 0.6 to 1.15 for eight in ten. Most bulk selenides read about 0.7, as did Ge₂Sb₂Te₅, the best-measured film, while one laboratory's films and two Te-rich glasses mostly read high. It followed the changes among bulk Ge–Ga–Se glasses, but among like tellurides it did worse than assuming none. Other temperatures are unchecked, and many such glasses soften or crystallise below 600 K.", "numerical_tests": "In tests on about ten chalcogenide cells, another k-point moved the value at 300 K by up to 4%, and the recommended 500 eV by about 1% at most. Leaving out the Born charges' forces lowered it by 2 to 6%. VASP's force constants, with our own sum, gave 7% more in one cell. Twice the atoms moved GeSe₂'s by −1 ± 3%.", "cautions": ["Some of these results are doubtful; see the notes after them."], "at_300_k_w_per_m_k": 0.138, "its_standard_error_over_the_cells": 0.002, "by_cell_at_300_k_w_per_m_k": {"1": 0.142, "2": 0.134, "3": 0.137, "4": 0.135, "5": 0.135, "6": 0.144}, "thermal_diffusivity_at_300_k_mm2_per_s": 0.108, "by_temperature_w_per_m_k": {"100 K": 0.129, "150 K": 0.134, "200 K": 0.136, "250 K": 0.137, "300 K": 0.138, "400 K": 0.139, "500 K": 0.139, "600 K": 0.139}, "notes_on_the_results": {"cautions": ["In cells 1 and 3, some interpolated modes away from Γ are imaginary, and are left out.", "Cell 4: Its response to a field was very uneven, or off by over 10% by the program's estimate, so it was run again without the field."]}}, "minimum_thermal_conductivity": {"method": "Cahill and Pohl's formula, for comparison, with the speeds of sound from Voigt's averages of VASP's r²SCAN+rVV10 elastic constants. For those a learned potential proposed how the ions follow a strain.", "known_error": "It reads high. For about 35 chalcogenides, the value at 300 K was a median 1.3 times the measured one, and 1.1 to 2.1 for eight in ten. Such cells' Young's moduli average about 14% under the measured ones, so the speeds are probably a little low.", "longitudinal_and_transverse_speeds_km_per_s": [2.19, 1.17], "at_300_k_w_per_m_k": 0.25, "at_high_temperature_w_per_m_k": 0.26}, "thermodynamics": {"method": "Our harmonic sums over the same r²SCAN+rVV10 modes of our DFT code, at constant volume.", "known_error": "They weren't checked against measurements. They leave out anharmonicity, expansion, the glass transition and the configurational entropy.", "heat_capacity_j_per_g_k": {"100 K": 0.215, "150 K": 0.251, "200 K": 0.27, "250 K": 0.28, "300 K": 0.287, "400 K": 0.294, "500 K": 0.297, "600 K": 0.299}, "vibrational_entropy_at_300_k_j_per_k_and_mole_of_atoms": 42.9, "zero_point_energy_mev_per_atom": 26.3}, "vibrations": {"method": "Our sums over the same harmonic r²SCAN+rVV10 modes and Allen–Feldman diffusivities of our DFT code, with the cells pooled. A participation ratio is 1 where all atoms share a mode's energy equally.", "known_error": "They weren't checked against measurements. In four cells of various glasses, VASP's wavenumbers agreed within about 5 cm⁻¹ (root mean square). So small a cell describes the lowest band poorly, and overstates a localised mode's participation ratio.", "columns": ["per cent of the modes", "their mean diffusivity in mm²/s", "per cent of the conductivity at 300 K", "their mean participation ratio at Γ", "per cent of the infrared intensity at Γ, by the Born charges of cell 1"], "by_wavenumber_per_cm": {"0 to 50": [19.8, 0.274, 53.1, 0.42, 3.9], "50 to 100": [26.9, 0.134, 35.2, 0.39, 10.2], "100 to 150": [15.3, 0.05, 7.4, 0.21, 13.8], "150 to 200": [12.6, 0.024, 2.7, 0.11, 12.8], "200 to 250": [8.4, 0.01, 0.8, 0.06, 12.5], "250 to 300": [4.8, 0.008, 0.3, 0.04, 17.3], "300 to 350": [7.1, 0.008, 0.4, 0.05, 25.9], "350 to 400": [4.1, 0.004, 0.1, 0.04, 2.7], "400 to 450": [0.3, 0.0, 0.0, 0.02, 0.1], "450 to 500": [0.6, 0.0, 0.0, 0.02, 0.6], "500 to 550": [0.1, 0.0, 0.0, 0.02, 0.0]}}, "run_times": ["r²SCAN+rVV10 relaxation, perturbation theory with a field and Allen–Feldman sums in our DFT code, 2 runs (96 to 101 atoms): 991 to 1,067 s each on 16 vCPUs (AMD EPYC).", "r²SCAN+rVV10 relaxation, perturbation theory and Allen–Feldman sums in our DFT code, 5 runs (99 to 101 atoms): 804 to 1,167 s each on 16 vCPUs (AMD EPYC)."]}